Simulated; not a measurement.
{"formula": "BaRhGe", "space_group": "P4/nmm", "property": "relaxed structure and formation energy", "method": {"name": "r²SCAN+rVV10", "program": "dft", "known_error": "On layered crystals in our tests, it missed measured formation enthalpies by 0.08 eV per atom and volumes by 1.9% on average. Its competing phases and elements may have used one too. Put on one zero, their energies agreed within 0.13 meV per atom in nine of ten, but about one magnetic run in fifty ended in another state."}, "notes": ["A learned potential took the relaxation's first steps, and DFT finished it. No distortion of lower symmetry was looked for, except any that an order of spins or orbitals brings, so the crystal may be unstable against one.", "The hull is built from a list of measured and predicted phases of these elements, in the same method. Most of those were relaxed by a learned potential and then loosely by DFT, which in a few left the potential's cell as it was.", "In our tests the cohesive energies of 22 transition metals missed by 0.4 eV per atom on average, and a compound carries its elements' errors in proportion.", "The states at the Fermi level are averaged over about 0.1 eV.", "The formation energy is relative to bcc Ba, fcc Rh and diamond Ge.", "r²SCAN+rVV10 can give a metal moments that are too large, or that the real one lacks, and can choose the wrong order."], "caution": "Some of these results are doubtful; see the notes after them.", "values": {"formation_energy_eV_per_atom": -0.76, "energy_above_hull_meV_per_atom": 0, "cohesive_energy_eV_per_atom": 4.8, "band_gap_eV": 0.0, "states_at_fermi_level_per_eV_per_atom": 0.43, "unenhanced_sommerfeld_coefficient_mJ_per_K2_per_mol_of_atoms": 1.02, "density_g_per_cm3": 6.14, "volume_Å3_per_atom": 28.22, "magnetic_order": "ferromagnetic", "kind_of_order_is_decided_in_this_method": false, "net_moment_μB_per_formula_unit": 0.37, "dimensions_of_bonding": 2, "is_polar": false, "nearest_neighbours_Å": {"Rh–Ge": 2.45, "Ba–Ge": 3.35}, "neighbours": {"Ba": "4 Ge at 3.35 Å, 4 Rh at 3.53 Å and 4 Ba at 4.18 Å [1 more Ge at 4.12 Å]", "Rh": "4 Ge at 2.45 Å, 4 Rh at 2.96 Å and 4 Ba at 3.53 Å", "Ge": "4 Rh at 2.45 Å and 4 Ba at 3.35 Å"}, "shortest_distances_of_other_pairs_Å": {"Ge–Ge": 3.9}, "lowest_mixture_of_other_formulas": [{"formula": "BaRh2Ge2", "space_group": "I4/mmm", "share_of_atoms": 0.741, "formation_energy_eV_per_atom": -0.823, "structure_is_from": "the Materials Project"}, {"formula": "Ba3Rh", "space_group": "C2/m", "share_of_atoms": 0.148, "formation_energy_eV_per_atom": -0.191, "structure_is_by_analogy": true}, {"formula": "Ba2Ge", "space_group": "Pnma", "share_of_atoms": 0.111, "formation_energy_eV_per_atom": -0.662, "structure_is_from": "the Materials Project"}], "energy_above_that_mixture_meV_per_atom": -48}, "structure": {"origin_choice": 2, "cell": {"a": 4.183, "c": 9.678}, "sites": [["Ba", "2c", 0.25, 0.25, 0.2942], ["Rh", "2a", 0.75, 0.25, 0], ["Ge", "2c", 0.25, 0.25, 0.8684]], "relaxed_in": "r²SCAN+rVV10", "before_relaxation": {"source": "a calculated one from the Open Quantum Materials Database", "space_group": "P4/nmm", "origin_choice": 2, "cell": {"a": 4.242, "c": 9.626}, "sites": [["Ba", "2c", 0.25, 0.25, 0.2966], ["Rh", "2a", 0.75, 0.25, 0], ["Ge", "2c", 0.25, 0.25, 0.8654]]}}, "notes_on_the_results": {"notes": ["The strongest bonds, judged by their lengths, form layers, and the shortest contact between those is Ba–Ba at 4.96 Å.", "Another structure of this formula, one built by analogy with a form of BaRhSn, in space group P2_1/c, lies 26 meV per atom above the crystal.", "The relaxed crystal is itself among the listed phases, one from OQMD.", "The magnetic order is undecided, since a rougher run with opposed spins, which are slight within the atomic spheres, ended near or below parallel spins and wasn't followed up."]}, "run_times": {"relaxation_and_ground_state": ["The learned potential PET-MAD, first guess at the structure, which DFT may not use (6 atoms): 21 s on 4 vCPUs (AMD EPYC).", "r²SCAN+rVV10 single point, 7 runs: from 9 s (6 atoms, 196 k-points, light settings) to 28 s (12 atoms, 98 k-points, spin-polarised, light settings) on 4 vCPUs (AMD EPYC), summing to 2.0 min.", "r²SCAN+rVV10 single point, 2 runs (12 atoms, 108 k-points, spin-polarised, light settings): 17 to 29 s each on 16 vCPUs (AMD EPYC).", "r²SCAN+rVV10 relaxation, 3 runs (6 atoms): from 16 s (576 k-points, 5 steps) to 23 s (576 k-points, spin-polarised, 4 steps) on 16 vCPUs (AMD EPYC), summing to 59 s.", "r²SCAN+rVV10 relaxation (6 atoms, 256 k-points, 6 steps): 30 s on 4 vCPUs (AMD EPYC).", "r²SCAN+rVV10 single point (12 atoms, 98 k-points, spin-polarised, light settings): 90 s on 4 vCPUs (AMD EPYC).", "r²SCAN+rVV10 single point with band energies (6 atoms, 576 k-points, bands at 144 k-points, spin-polarised): 28 s on 16 vCPUs (AMD EPYC).", "Together these used 53 vCPU-minutes."]}}